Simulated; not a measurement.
{"formula": "La7OsBr12", "space_group": "R-3", "property": "band gap", "method": {"name": "HSE06, without phonons or spin–orbit coupling, but for the values that name the coupling", "program": "dft", "known_error": "We have no test on such magnets, and in our tests on 44 magnetic insulators of 3d metals HSE06 missed the measured gap by 0.7 eV on average."}, "notes": ["The least direct gap is taken within one spin.", "In our tests on eight semiconductors of Ru or Ir, HSE06's gaps were 0.3 eV wider than measured on average, and r²SCAN's were the nearer in six.", "HSE06's band edges were sought on its k-mesh, at points where the ground state's bands lie at or near their edges, and where its own levels pointed to a narrower gap. So a place that symmetry doesn't fix is usually taken from those bands, and is only rough.", "That is with the moments along c, and is only an estimate, since a magnet's band edges may be other states in the two methods.", "Coordinates of k are in the reciprocal axes of the conventional cell.", "The remaining notes are on the crystal's structure and ground state.", "r²SCAN+rVV10 can choose the wrong magnetic order, or give one to a crystal that really has none."], "caution": "The crystal's structure or ground state is in some doubt; see the notes after the results.", "structure": {"cell": {"a": 15.41, "c": 10.306}, "sites": [["La", "3a", 0, 0, 0], ["La", "18f", 0.0427, 0.1656, 0.3406], ["Os", "3b", 0, 0, 0.5], ["Br", "18f", 0.0247, 0.5873, 0.1624], ["Br", "18f", 0.0488, 0.1862, 0.8467]], "relaxed_in": "r²SCAN+rVV10", "starting_structure": "a calculated one from the Alexandria database"}, "values": {"band_gap_eV": 0.39, "gap_type": "indirect, but nearly direct", "valence_top_at": "Γ", "conduction_bottom_at": "zone-boundary point k = (0.5, 0.5, 0)", "least_direct_gap_eV": 0.42, "least_direct_gap_at": "near k = (0.39, 0.19, 0)", "band_gap_with_spin_orbit_eV": 0.34, "sizes_of_the_largest_moments_within_atomic_spheres_μB": {"La": 0.2}}, "ground_state": {"method": "r²SCAN+rVV10", "program": "dft", "energy_above_hull_meV_per_atom": 25, "band_gap_eV": 0.22, "band_gap_with_spin_orbit_eV": 0.17, "magnetic_order": "ferromagnetic", "kind_of_order_is_decided_in_this_method": false}, "notes_on_the_results": {"notes": ["Both edges belong to the majority spin.", "The gap with spin–orbit coupling is HSE06's, less the 0.05 eV that the coupling takes from the gap in r²SCAN+rVV10 on this structure.", "The coupling changes the ground state's gap by at most a third, and on average narrows its direct gaps by under a third of the least one, so the bands are taken not to be inverted by it.", "The remaining notes are on the crystal's structure and ground state.", "The magnetic order is undecided, since the orders that were compared may have ended in different structures or states.", "A distortion to a lower symmetry strains the crystal by up to 1.1% and shifts atoms by up to 0.08 Å, which is averaged out in the structure that is given."]}, "run_times": {"this_property": ["HSE06 single point with band energies, 3 runs (20 atoms, 18 k-points, spin-polarised): from 2.2 min (bands at 9 k-points) to 2.7 min (bands at 15 k-points) on 32 vCPUs (Intel Xeon), summing to 7.2 min.", "PBEsol+U single point (20 atoms, 8 k-points, spin-polarised): 37 s on 4 vCPUs (AMD EPYC).", "HSE06 single point (20 atoms, 18 k-points, spin-polarised): 93 s on 32 vCPUs (Intel Xeon).", "Together these used 4.7 vCPU-hours."]}}